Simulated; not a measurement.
{"series": "on α-cristobalite SiO₂(101) with 4.9 single silanols per nm²: first Ta(NMe₂)₅ binds at O–H and loses NMe₂ as HNMe₂; and in this step HY replaces the grafted group's NMe₂ with Y, releasing HNMe₂", "what_changes": "the molecule HY", "about": "These values are gathered from the members' own records, and the series may have further members that aren't given here. A pair of members is compared in the methods that have both. The methods disagree on it if two put it in opposite orders, each by more than any stated margin, and it's otherwise too close to tell if one is within that margin. Signs are counted likewise. A percentage is null where the mean size is within the margin. Agreement between methods doesn't show that they're right.", "quantities": [{"quantity": "the largest rise on the whole way from the reactants to the products, any desorption included, in eV", "methods_and_checks": ["Plane-wave PAW DFT on slabs in the DFT code, with no zero-point terms. A learned potential proposed the structures, r²SCAN+rVV10 converged them, and any other method is a single point on those. This sort of step missed our check against measurements. Against 4 measured apparent activation energies, of silanes with silica's OH and of water with Al–CH₃, with zero-point terms added, r²SCAN+rVV10 was off by 0.27 eV on average (31% of their mean size), and too low in 2. On the same structures the error was 0.26 eV (30%) in HSE06-D3(BJ), 0.28 eV (33%) in rev-vdW-DF2, 0.48 eV (56%) in RPBE. Of 5 differences over 0.3 eV between those cases, r²SCAN+rVV10 had the right sign in 3, and was off by 0.45 eV (55%) on average. One reference was measured in supercritical CO₂, and one is our slope through two measured rates. No barrier of a metal precursor, or on a nitride, was checked. As a rough test of energies, one molecule's ligand exchanges in r²SCAN+rVV10 released this share of a whole cycle's measured heat, which includes the film's condensation: 72% for Al₂O₃. RPBE has no dispersion term, so can put a state that dispersion binds, as it does a large adsorbed molecule, far too high. The methods' agreement is therefore also counted without it."], "members": [{"member": "H₂O", "r²SCAN+rVV10": 1.02, "HSE06-D3(BJ)": 0.93, "rev-vdW-DF2": 0.92, "RPBE": 0.62, "ωB97M-V": 1.05}, {"member": "NH₃", "note": "Its own record lists a doubt.", "r²SCAN+rVV10": 1.15, "HSE06-D3(BJ)": 0.94, "rev-vdW-DF2": 1.05, "RPBE": 0.55, "ωB97M-V": 1.2}], "agreement": {"margin": 0.03, "all methods but RPBE": {"on_each_member's_sign": {"agree": 2, "disagree": 0}, "on_each_pair's_order": {"agree": 0, "disagree": 0, "too_close_to_tell": 1}}, "all methods": {"on_each_member's_sign": {"agree": 2, "disagree": 0}, "on_each_pair's_order": {"agree": 0, "disagree": 1}}, "HSE06-D3(BJ) against r²SCAN+rVV10": {"on_each_member's_sign": {"agree": 2, "disagree": 0}, "on_each_pair's_order": {"agree": 0, "disagree": 0, "too_close_to_tell": 1}, "mean_difference": -0.15, "mean_absolute_difference_as_percent_of_the_mean_size": 13.8, "mean_absolute_difference_in_changes_between_members_as_percent_of_their_mean_size": 92.3}, "rev-vdW-DF2 against r²SCAN+rVV10": {"on_each_member's_sign": {"agree": 2, "disagree": 0}, "on_each_pair's_order": {"agree": 1, "disagree": 0}, "mean_difference": -0.1, "mean_absolute_difference_as_percent_of_the_mean_size": 9.2, "mean_absolute_difference_in_changes_between_members_as_percent_of_their_mean_size": 0.0}, "ωB97M-V against r²SCAN+rVV10": {"on_each_member's_sign": {"agree": 2, "disagree": 0}, "on_each_pair's_order": {"agree": 1, "disagree": 0}, "mean_difference": 0.04, "mean_absolute_difference_as_percent_of_the_mean_size": 3.7, "mean_absolute_difference_in_changes_between_members_as_percent_of_their_mean_size": 15.4}, "RPBE against r²SCAN+rVV10": {"on_each_member's_sign": {"agree": 2, "disagree": 0}, "on_each_pair's_order": {"agree": 0, "disagree": 1}, "mean_difference": -0.5, "mean_absolute_difference_as_percent_of_the_mean_size": 46.1, "mean_absolute_difference_in_changes_between_members_as_percent_of_their_mean_size": 153.8}}}, {"quantity": "the saddle's energy from the gas, in eV", "methods_and_checks": ["Plane-wave PAW DFT on slabs in the DFT code, with no zero-point terms. A learned potential proposed the structures, r²SCAN+rVV10 converged them, and any other method is a single point on those. This sort of step missed our check against measurements. Against 4 measured apparent activation energies, of silanes with silica's OH and of water with Al–CH₃, with zero-point terms added, r²SCAN+rVV10 was off by 0.27 eV on average (31% of their mean size), and too low in 2. On the same structures the error was 0.26 eV (30%) in HSE06-D3(BJ), 0.28 eV (33%) in rev-vdW-DF2, 0.48 eV (56%) in RPBE. Of 5 differences over 0.3 eV between those cases, r²SCAN+rVV10 had the right sign in 3, and was off by 0.45 eV (55%) on average. One reference was measured in supercritical CO₂, and one is our slope through two measured rates. No barrier of a metal precursor, or on a nitride, was checked. As a rough test of energies, one molecule's ligand exchanges in r²SCAN+rVV10 released this share of a whole cycle's measured heat, which includes the film's condensation: 72% for Al₂O₃. RPBE has no dispersion term, so can put a state that dispersion binds, as it does a large adsorbed molecule, far too high. The methods' agreement is therefore also counted without it."], "members": [{"member": "H₂O", "r²SCAN+rVV10": -0.4, "HSE06-D3(BJ)": -0.24, "rev-vdW-DF2": -0.28, "RPBE": 0.28, "ωB97M-V": -0.31}, {"member": "NH₃", "note": "Its own record lists a doubt. Its saddle is very loose, or another motion's.", "r²SCAN+rVV10": -0.11, "HSE06-D3(BJ)": 0.02, "rev-vdW-DF2": 0.03, "RPBE": 0.55, "ωB97M-V": -0.12}], "agreement": {"margin": 0.03, "all methods but RPBE": {"on_each_member's_sign": {"agree": 1, "disagree": 0, "too_close_to_tell": 1}, "on_each_pair's_order": {"agree": 1, "disagree": 0}}, "all methods": {"on_each_member's_sign": {"agree": 0, "disagree": 2}, "on_each_pair's_order": {"agree": 1, "disagree": 0}}, "HSE06-D3(BJ) against r²SCAN+rVV10": {"on_each_member's_sign": {"agree": 1, "disagree": 0, "too_close_to_tell": 1}, "on_each_pair's_order": {"agree": 1, "disagree": 0}, "mean_difference": 0.145, "mean_absolute_difference_as_percent_of_the_mean_size": 56.9, "mean_absolute_difference_in_changes_between_members_as_percent_of_their_mean_size": 10.3}, "rev-vdW-DF2 against r²SCAN+rVV10": {"on_each_member's_sign": {"agree": 1, "disagree": 0, "too_close_to_tell": 1}, "on_each_pair's_order": {"agree": 1, "disagree": 0}, "mean_difference": 0.13, "mean_absolute_difference_as_percent_of_the_mean_size": 51.0, "mean_absolute_difference_in_changes_between_members_as_percent_of_their_mean_size": 6.9}, "ωB97M-V against r²SCAN+rVV10": {"on_each_member's_sign": {"agree": 2, "disagree": 0}, "on_each_pair's_order": {"agree": 1, "disagree": 0}, "mean_difference": 0.04, "mean_absolute_difference_as_percent_of_the_mean_size": 19.6, "mean_absolute_difference_in_changes_between_members_as_percent_of_their_mean_size": 34.5}, "RPBE against r²SCAN+rVV10": {"on_each_member's_sign": {"agree": 0, "disagree": 2}, "on_each_pair's_order": {"agree": 1, "disagree": 0}, "mean_difference": 0.67, "mean_absolute_difference_as_percent_of_the_mean_size": 262.7, "mean_absolute_difference_in_changes_between_members_as_percent_of_their_mean_size": 6.9}}}, {"quantity": "the adsorption energy, in eV", "methods_and_checks": ["Plane-wave PAW DFT on slabs in the DFT code, with no zero-point terms. A learned potential proposed the structures, r²SCAN+rVV10 converged them, and any other method is a single point on those. This sort of step missed our check against measurements. Against 4 measured apparent activation energies, of silanes with silica's OH and of water with Al–CH₃, with zero-point terms added, r²SCAN+rVV10 was off by 0.27 eV on average (31% of their mean size), and too low in 2. On the same structures the error was 0.26 eV (30%) in HSE06-D3(BJ), 0.28 eV (33%) in rev-vdW-DF2, 0.48 eV (56%) in RPBE. Of 5 differences over 0.3 eV between those cases, r²SCAN+rVV10 had the right sign in 3, and was off by 0.45 eV (55%) on average. One reference was measured in supercritical CO₂, and one is our slope through two measured rates. No barrier of a metal precursor, or on a nitride, was checked. As a rough test of energies, one molecule's ligand exchanges in r²SCAN+rVV10 released this share of a whole cycle's measured heat, which includes the film's condensation: 72% for Al₂O₃. RPBE has no dispersion term, so can put a state that dispersion binds, as it does a large adsorbed molecule, far too high. The methods' agreement is therefore also counted without it."], "members": [{"member": "H₂O", "r²SCAN+rVV10": -0.7, "HSE06-D3(BJ)": -0.68, "rev-vdW-DF2": -0.63, "RPBE": -0.34, "ωB97M-V": -0.65}, {"member": "NH₃", "note": "Its own record lists a doubt.", "r²SCAN+rVV10": -0.69, "HSE06-D3(BJ)": -0.55, "rev-vdW-DF2": -0.56, "RPBE": 0.15, "ωB97M-V": -0.68}], "agreement": {"margin": 0.03, "all methods but RPBE": {"on_each_member's_sign": {"agree": 2, "disagree": 0}, "on_each_pair's_order": {"agree": 0, "disagree": 0, "too_close_to_tell": 1}}, "all methods": {"on_each_member's_sign": {"agree": 1, "disagree": 1}, "on_each_pair's_order": {"agree": 0, "disagree": 0, "too_close_to_tell": 1}}, "HSE06-D3(BJ) against r²SCAN+rVV10": {"on_each_member's_sign": {"agree": 2, "disagree": 0}, "on_each_pair's_order": {"agree": 0, "disagree": 0, "too_close_to_tell": 1}, "mean_difference": 0.08, "mean_absolute_difference_as_percent_of_the_mean_size": 11.5, "mean_absolute_difference_in_changes_between_members_as_percent_of_their_mean_size": null}, "rev-vdW-DF2 against r²SCAN+rVV10": {"on_each_member's_sign": {"agree": 2, "disagree": 0}, "on_each_pair's_order": {"agree": 0, "disagree": 0, "too_close_to_tell": 1}, "mean_difference": 0.1, "mean_absolute_difference_as_percent_of_the_mean_size": 14.4, "mean_absolute_difference_in_changes_between_members_as_percent_of_their_mean_size": null}, "ωB97M-V against r²SCAN+rVV10": {"on_each_member's_sign": {"agree": 2, "disagree": 0}, "on_each_pair's_order": {"agree": 0, "disagree": 0, "too_close_to_tell": 1}, "mean_difference": 0.03, "mean_absolute_difference_as_percent_of_the_mean_size": 4.3, "mean_absolute_difference_in_changes_between_members_as_percent_of_their_mean_size": null}, "RPBE against r²SCAN+rVV10": {"on_each_member's_sign": {"agree": 1, "disagree": 1}, "on_each_pair's_order": {"agree": 0, "disagree": 0, "too_close_to_tell": 1}, "mean_difference": 0.6, "mean_absolute_difference_as_percent_of_the_mean_size": 86.3, "mean_absolute_difference_in_changes_between_members_as_percent_of_their_mean_size": null}}}, {"quantity": "the reaction energy, in eV", "methods_and_checks": ["Plane-wave PAW DFT on slabs in the DFT code, with no zero-point terms. A learned potential proposed the structures, r²SCAN+rVV10 converged them, and any other method is a single point on those. This sort of step missed our check against measurements. Against 4 measured apparent activation energies, of silanes with silica's OH and of water with Al–CH₃, with zero-point terms added, r²SCAN+rVV10 was off by 0.27 eV on average (31% of their mean size), and too low in 2. On the same structures the error was 0.26 eV (30%) in HSE06-D3(BJ), 0.28 eV (33%) in rev-vdW-DF2, 0.48 eV (56%) in RPBE. Of 5 differences over 0.3 eV between those cases, r²SCAN+rVV10 had the right sign in 3, and was off by 0.45 eV (55%) on average. One reference was measured in supercritical CO₂, and one is our slope through two measured rates. No barrier of a metal precursor, or on a nitride, was checked. As a rough test of energies, one molecule's ligand exchanges in r²SCAN+rVV10 released this share of a whole cycle's measured heat, which includes the film's condensation: 72% for Al₂O₃. RPBE has no dispersion term, so can put a state that dispersion binds, as it does a large adsorbed molecule, far too high. The methods' agreement is therefore also counted without it."], "members": [{"member": "H₂O", "r²SCAN+rVV10": -0.67, "HSE06-D3(BJ)": -0.66, "rev-vdW-DF2": -0.64, "RPBE": -1.23, "ωB97M-V": -0.6}, {"member": "NH₃", "note": "Its own record lists a doubt.", "r²SCAN+rVV10": -0.11, "HSE06-D3(BJ)": -0.15, "rev-vdW-DF2": -0.1, "RPBE": -0.63, "ωB97M-V": -0.09}], "agreement": {"margin": 0.03, "all methods but RPBE": {"on_each_member's_sign": {"agree": 2, "disagree": 0}, "on_each_pair's_order": {"agree": 1, "disagree": 0}}, "all methods": {"on_each_member's_sign": {"agree": 2, "disagree": 0}, "on_each_pair's_order": {"agree": 1, "disagree": 0}}, "HSE06-D3(BJ) against r²SCAN+rVV10": {"on_each_member's_sign": {"agree": 2, "disagree": 0}, "on_each_pair's_order": {"agree": 1, "disagree": 0}, "mean_difference": -0.015, "mean_absolute_difference_as_percent_of_the_mean_size": 6.4, "mean_absolute_difference_in_changes_between_members_as_percent_of_their_mean_size": 8.9}, "rev-vdW-DF2 against r²SCAN+rVV10": {"on_each_member's_sign": {"agree": 2, "disagree": 0}, "on_each_pair's_order": {"agree": 1, "disagree": 0}, "mean_difference": 0.02, "mean_absolute_difference_as_percent_of_the_mean_size": 5.1, "mean_absolute_difference_in_changes_between_members_as_percent_of_their_mean_size": 3.6}, "ωB97M-V against r²SCAN+rVV10": {"on_each_member's_sign": {"agree": 2, "disagree": 0}, "on_each_pair's_order": {"agree": 1, "disagree": 0}, "mean_difference": 0.045, "mean_absolute_difference_as_percent_of_the_mean_size": 11.5, "mean_absolute_difference_in_changes_between_members_as_percent_of_their_mean_size": 8.9}, "RPBE against r²SCAN+rVV10": {"on_each_member's_sign": {"agree": 2, "disagree": 0}, "on_each_pair's_order": {"agree": 1, "disagree": 0}, "mean_difference": -0.54, "mean_absolute_difference_as_percent_of_the_mean_size": 138.5, "mean_absolute_difference_in_changes_between_members_as_percent_of_their_mean_size": 7.1}}}]}